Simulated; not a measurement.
{"material": "amorphous SiO₂/largely crystalline HfO₂ with an oxide layer of 50% La and 50% Lu", "family": "dipole layers between amorphous silica and largely crystalline hafnia", "design": {"dopant": "La", "codopant": "Lu", "share": 50}, "added_cations_1e14_per_cm2": {"La": 3.63, "Lu": 3.63}, "method": "Learned potentials made this structure. NEP89 quenched the two films, and PET-MAD relaxed them, and then, with every mass set to 25 u, melted the middle of the stack at 5000 K, held it at 3200 K for 4.5 ps, cooled it to 1400 K in 9 ps and then to 100 K, and relaxed it. r²SCAN at 500 eV (PAW, Γ point, dipole correction) then relaxed it for up to 12 steps, towards 0.12 eV/Å. Atoms tagged 0 stayed where the potentials put them, and those tagged 2 moved as one body. The undoped stacks' and crystalline oxides' values were calculated beforehand in the DFT code, with the same PAW files. A threshold shift is the vacuum step of a blank, which is the same stack with a layer of HfO₂, less this stack's.", "check_against_measurements": "This method missed its check: for six elements, differences between mean shifts were 0.32 V off, where 0.25 was allowed and predicting no change gives 0.44. That supports a large change's direction, and not its size. The other quantities are unchecked. No measured shift was compared for Lu.", "limits": "There is no silicon channel, gate metal or fixed charge, and the layer was put at the interface by hand. The potentials have no explicit long-range electrostatics. PET-MAD's energies favour large dipoles more than r²SCAN's do, so it probably exaggerates differences between layers. The slab's free faces can set its gap. The melt's height is fixed by an assumed volume for each oxide, which the added thickness mostly repeats.", "note": "This is one small glass. Its step scatters from glass to glass by 0.6 to 1.2 V, depending on the layer, so only the mean of many is a prediction. A state's shares are as the DFT code divides it among the atoms, and another division would give other shares.", "zero_of_the_shifts": "The blank only adds HfO₂ to HfO₂, which should shift nothing, yet its vacuum step lies 0.26 ± 0.05 V from that of the stack with no layer, for an unknown cause. So the zero of these shifts is unsure by about that much, and those from the blank were mostly more negative than the measured ones.", "threshold_shift_of_all_cells_V": {"mean": -0.413, "standard_error": 0.068, "cells": 128, "mean_from_the_stack_with_no_layer": -0.148}, "r2SCAN": {"vacuum_step_hafnia_less_silica_eV": 0.085, "slab_gap_eV": 3.391, "highest_filled_state_shares": {"Si": 0.0, "O": 0.93, "Hf": 0.05, "La": 0.01, "Lu": 0.0}, "lowest_empty_state_shares": {"Si": 0.08, "O": 0.29, "Hf": 0.0, "La": 0.62, "Lu": 0.01}, "threshold_shift_V": -2.107, "largest_force_left_eV_per_angstrom": 0.168, "dopants": {"La": {"effective_coordination_number": 4.9, "oxygen_bond_angstrom": 2.396, "share_of_its_oxygens_on_Si": 0.56, "share_of_its_oxygens_on_Hf": 0.5}, "Lu": {"effective_coordination_number": 5.31, "oxygen_bond_angstrom": 2.224, "share_of_its_oxygens_on_Si": 0.59, "share_of_its_oxygens_on_Hf": 0.47}}, "Si_O_Si_bridges": 41, "oxygens_on_one_Si": 14, "O_O_bonds": 0}, "structure_from_the_learned_potentials": {"cell_angstrom": [10.5, 10.5, 29.0], "elements": "Si O Si O Si O Si Si O O O Si O Si O O O Si O O O O Si O Si O O O O Si O O O O O O Si Si Si Si Si O O O O O Si O O O O O O O O O Si O O O Si Si O O O Si O Si O O Si Si O O Hf Hf O O Hf O Hf O O O O Hf Hf O Hf O Hf O O Hf O O O O O Hf O Hf O O O O Hf O O O O Hf O O Hf O O Hf Hf O O Hf O Hf Hf O Hf O O O Hf O O O Hf O O O O O O Hf Hf O O O La La O La La O Lu O O O Lu O O O Lu O Lu O", "tags": "01010000111111011111110110011001001011101000011110000010000101001101001012122112212112211222111221112121111122121111221112221212122122122212122211111111111111111111", "positions_angstrom": [[3.743, 9.258, 7.172], [5.13, 5.638, 11.752], [0.996, 9.025, 6.33], [2.723, 3.651, 9.833], [5.669, 6.847, 7.338], [3.729, 0.395, 7.385], [1.188, 6.043, 6.011], [9.689, 3.949, 5.78], [6.188, 10.071, 11.282], [1.726, 10.096, 12.064], [7.066, 4.984, 10.076], [8.706, 1.265, 9.238], [1.398, 8.111, 10.349], [1.37, 3.787, 10.797], [6.398, 7.084, 8.763], [0.843, 4.584, 16.483], [8.505, 4.707, 15.613], [4.985, 8.353, 14.823], [0.264, 4.523, 9.821], [8.714, 10.463, 10.242], [6.44, 8.446, 15.606], [2.821, 5.438, 15.176], [3.985, 4.706, 6.132], [9.595, 3.431, 12.661], [0.368, 1.434, 15.434], [5.349, 4.508, 5.206], [6.988, 3.467, 7.04], [8.675, 2.535, 10.274], [1.712, 0.133, 9.562], [10.188, 5.199, 8.445], [9.614, 4.097, 7.407], [1.044, 2.17, 11.112], [8.946, 6.193, 8.73], [3.477, 3.138, 6.371], [10.465, 7.894, 12.426], [4.702, 2.614, 8.452], [6.101, 4.474, 11.256], [8.834, 7.704, 12.465], [3.996, 2.672, 9.928], [4.295, 1.884, 7.068], [8.413, 2.774, 11.886], [2.595, 9.152, 6.023], [4.532, 5.652, 7.383], [8.241, 4.316, 5.074], [0.747, 9.041, 7.941], [1.759, 4.597, 12.12], [1.434, 8.424, 11.957], [8.047, 7.281, 11.0], [8.278, 9.255, 12.647], [8.18, 1.117, 6.036], [0.695, 7.567, 5.664], [9.844, 1.242, 8.045], [0.072, 10.287, 5.842], [0.232, 5.026, 5.193], [5.175, 3.181, 10.902], [2.716, 5.594, 5.607], [6.854, 4.629, 5.889], [5.634, 1.477, 6.256], [7.288, 1.22, 8.447], [7.853, 1.278, 12.393], [9.772, 1.103, 6.394], [7.736, 10.347, 11.556], [5.046, 8.304, 6.835], [3.22, 8.6, 8.565], [8.351, 6.813, 13.68], [7.648, 6.429, 9.644], [6.85, 6.189, 6.398], [1.763, 9.08, 9.144], [0.929, 5.877, 7.622], [10.278, 2.436, 5.596], [1.943, 0.83, 10.992], [7.044, 1.832, 6.951], [7.073, 3.69, 12.314], [3.096, 3.096, 21.913], [3.259, 10.161, 19.762], [1.847, 6.588, 23.5], [5.95, 4.842, 23.923], [1.52, 6.222, 18.634], [0.276, 1.585, 18.657], [0.701, 4.839, 23.926], [1.848, 3.09, 23.499], [1.895, 1.14, 19.654], [8.345, 3.089, 21.914], [7.111, 8.396, 19.795], [5.953, 4.502, 16.152], [9.759, 8.338, 22.395], [7.097, 3.09, 23.5], [3.998, 3.234, 14.023], [3.115, 2.958, 19.728], [0.703, 8.339, 23.92], [4.51, 8.342, 22.395], [5.624, 10.092, 22.11], [4.045, 6.505, 18.048], [2.497, 6.747, 16.628], [3.785, 3.503, 17.878], [0.702, 1.34, 23.922], [8.344, 6.593, 21.913], [9.549, 1.451, 20.27], [1.915, 8.538, 19.591], [8.041, 6.583, 19.737], [3.144, 4.844, 23.872], [8.251, 10.121, 19.672], [0.373, 6.587, 22.11], [6.716, 1.658, 15.201], [9.207, 3.073, 18.128], [9.577, 8.259, 20.255], [7.527, 3.107, 16.364], [7.094, 1.194, 19.954], [0.375, 3.09, 22.109], [3.094, 10.09, 21.912], [4.342, 8.314, 20.249], [9.76, 4.838, 22.396], [4.036, 4.849, 20.168], [6.778, 6.411, 17.781], [10.48, 4.829, 18.315], [4.867, 9.587, 13.765], [8.394, 1.344, 23.871], [1.846, 10.089, 23.497], [0.26, 8.222, 18.52], [1.209, 3.467, 19.174], [10.092, 10.148, 18.409], [9.76, 1.341, 22.396], [5.952, 1.34, 23.925], [7.096, 6.591, 23.498], [5.512, 4.822, 18.223], [3.144, 8.34, 23.87], [3.086, 6.76, 19.842], [3.144, 1.342, 23.865], [6.629, 3.087, 18.149], [8.391, 4.842, 23.868], [4.51, 4.842, 22.396], [9.442, 4.871, 20.197], [8.395, 8.341, 23.872], [8.344, 10.092, 21.914], [7.897, 2.986, 19.826], [5.624, 3.091, 22.111], [3.095, 6.591, 21.913], [5.953, 8.343, 23.922], [5.192, 6.971, 13.947], [0.371, 10.089, 22.11], [1.226, 1.588, 16.828], [4.512, 1.34, 22.394], [7.098, 10.091, 23.501], [5.623, 6.592, 22.108], [7.606, 10.081, 17.675], [0.988, 7.954, 16.664], [5.333, 1.611, 13.341], [5.672, 8.658, 17.959], [3.521, 1.357, 10.86], [4.966, 8.137, 11.832], [8.218, 10.238, 15.505], [9.385, 2.22, 15.564], [7.035, 6.225, 15.43], [4.296, 1.416, 20.304], [9.421, 6.628, 18.203], [6.821, 4.881, 19.885], [2.716, 3.356, 15.95], [2.72, 7.644, 12.538], [10.434, 10.463, 15.027], [3.826, 8.12, 15.909], [10.229, 4.104, 14.54], [4.041, 10.167, 18.039], [3.474, 5.217, 13.21], [1.224, 2.484, 14.519]]}, "structure_after_r2SCAN": {"cell_angstrom": [10.5, 10.5, 29.0], "elements": "Si O Si O Si O Si Si O O O Si O Si O O O Si O O O O Si O Si O O O O Si O O O O O O Si Si Si Si Si O O O O O Si O O O O O O O O O Si O O O Si Si O O O Si O Si O O Si Si O O Hf Hf O O Hf O Hf O O O O Hf Hf O Hf O Hf O O Hf O O O O O Hf O Hf O O O O Hf O O O O Hf O O Hf O O Hf Hf O O Hf O Hf Hf O Hf O O O Hf O O O Hf O O O O O O Hf Hf O O O La La O La La O Lu O O O Lu O O O Lu O Lu O", "tags": "01010000111111011111110110011001001011101000011110000010000101001101001012122112212112211222111221112121111122121111221112221212122122122212122211111111111111111111", "positions_angstrom": [[3.743, 9.258, 7.172], [5.257, 5.842, 11.651], [0.996, 9.025, 6.33], [2.593, 3.588, 9.634], [5.669, 6.847, 7.338], [3.729, 0.395, 7.385], [1.188, 6.043, 6.011], [9.689, 3.949, 5.78], [6.328, 10.252, 11.158], [1.7, 10.167, 12.021], [7.107, 4.97, 10.028], [8.712, 1.289, 9.238], [1.347, 8.178, 10.319], [1.355, 3.836, 10.728], [6.398, 7.084, 8.763], [0.746, 5.382, 16.131], [8.493, 5.255, 15.838], [4.904, 8.727, 14.562], [0.196, 4.525, 9.807], [8.842, 10.513, 10.258], [6.346, 8.942, 15.358], [2.829, 5.885, 14.915], [3.985, 4.706, 6.132], [9.479, 3.829, 12.469], [0.165, 2.09, 15.072], [5.349, 4.508, 5.206], [6.988, 3.467, 7.04], [8.636, 2.576, 10.234], [1.741, 0.194, 9.525], [10.188, 5.199, 8.445], [9.614, 4.097, 7.407], [1.024, 2.236, 11.133], [8.946, 6.193, 8.73], [3.477, 3.138, 6.371], [10.508, 7.956, 12.41], [4.702, 2.614, 8.452], [6.077, 4.561, 11.19], [8.885, 7.749, 12.396], [3.92, 2.728, 9.877], [4.295, 1.884, 7.068], [8.405, 2.883, 11.84], [2.595, 9.152, 6.023], [4.532, 5.652, 7.383], [8.241, 4.316, 5.074], [0.747, 9.041, 7.941], [1.862, 4.785, 11.886], [1.46, 8.507, 11.914], [8.073, 7.318, 10.962], [8.276, 9.265, 12.626], [8.18, 1.117, 6.036], [0.695, 7.567, 5.664], [9.844, 1.242, 8.045], [0.072, 10.287, 5.842], [0.232, 5.026, 5.193], [4.985, 3.41, 10.854], [2.716, 5.594, 5.607], [6.854, 4.629, 5.889], [5.634, 1.477, 6.256], [7.288, 1.22, 8.447], [8.05, 1.352, 12.439], [9.772, 1.103, 6.394], [7.852, 10.453, 11.57], [5.046, 8.304, 6.835], [3.22, 8.6, 8.565], [8.54, 6.739, 13.585], [7.66, 6.433, 9.637], [6.85, 6.189, 6.398], [1.765, 9.133, 9.136], [0.929, 5.877, 7.622], [10.278, 2.436, 5.596], [1.921, 0.9, 10.969], [7.044, 1.832, 6.951], [6.943, 3.633, 12.227], [2.852, 3.701, 21.561], [2.986, 10.77, 19.415], [1.603, 7.193, 23.147], [5.706, 5.448, 23.571], [1.165, 6.813, 18.348], [0.009, 2.159, 18.28], [0.456, 5.444, 23.574], [1.603, 3.696, 23.147], [1.603, 1.735, 19.312], [8.101, 3.695, 21.561], [6.847, 8.976, 19.484], [5.858, 5.008, 15.865], [9.515, 8.943, 22.043], [6.853, 3.696, 23.148], [3.87, 3.53, 13.889], [2.78, 3.555, 19.407], [0.459, 8.944, 23.568], [4.265, 8.948, 22.043], [5.38, 10.697, 21.758], [3.741, 7.032, 17.751], [2.221, 7.174, 16.312], [3.551, 4.066, 17.597], [0.458, 1.946, 23.57], [8.1, 7.199, 21.561], [9.308, 1.998, 19.916], [1.642, 9.152, 19.228], [7.773, 7.174, 19.408], [2.899, 5.449, 23.519], [7.992, 10.688, 19.349], [0.129, 7.192, 21.758], [6.566, 2.067, 15.049], [8.899, 3.566, 17.836], [9.337, 8.88, 19.883], [7.312, 3.581, 16.206], [6.83, 1.755, 19.721], [0.131, 3.696, 21.757], [2.85, 10.695, 21.56], [4.06, 8.918, 19.885], [9.516, 5.444, 22.044], [3.782, 5.439, 19.833], [6.482, 6.967, 17.56], [10.101, 5.429, 17.866], [4.747, 9.898, 13.442], [8.15, 1.949, 23.519], [1.602, 10.694, 23.144], [0.014, 8.801, 18.134], [0.901, 4.062, 18.709], [9.806, 10.728, 17.912], [9.516, 1.946, 22.043], [5.708, 1.946, 23.573], [6.852, 7.197, 23.146], [5.233, 5.36, 18.014], [2.9, 8.946, 23.518], [2.772, 7.372, 19.503], [2.9, 1.948, 23.512], [6.313, 3.602, 17.916], [8.147, 5.447, 23.516], [4.265, 5.447, 22.044], [9.207, 5.511, 19.796], [8.151, 8.946, 23.519], [8.1, 10.697, 21.562], [7.624, 3.517, 19.541], [5.379, 3.696, 21.759], [2.85, 7.196, 21.561], [5.708, 8.949, 23.57], [5.272, 7.346, 13.734], [0.127, 10.695, 21.757], [1.024, 2.212, 16.48], [4.268, 1.946, 22.042], [6.854, 10.696, 23.148], [5.379, 7.198, 21.756], [7.273, 10.704, 17.423], [0.785, 8.487, 16.292], [5.176, 1.877, 13.277], [5.369, 9.238, 17.649], [3.505, 1.423, 10.839], [5.058, 8.372, 11.613], [8.18, 10.758, 15.353], [9.153, 2.766, 15.297], [6.988, 6.72, 15.404], [4.004, 2.032, 19.944], [9.105, 7.278, 17.796], [6.565, 5.442, 19.618], [2.539, 3.86, 15.663], [2.777, 7.739, 12.411], [10.337, 11.109, 14.615], [3.695, 8.519, 15.582], [9.939, 4.843, 14.312], [3.737, 10.742, 17.681], [3.494, 5.538, 13.01], [0.966, 3.227, 14.233]]}, "run_times": ["melt and quench of 2 cells with the learned potential PET-MAD, 64 runs (164 atoms): 2,017 to 5,329 s each on 4 vCPUs (AMD EPYC, Intel Xeon).", "r²SCAN relaxation, 128 runs (164 atoms): 129 to 757 s each on 16 vCPUs (AMD EPYC, Intel Xeon).", "HSE06 single point, 4 runs (164 atoms): 446 to 732 s each on 16 vCPUs (AMD EPYC, Intel Xeon)."]}